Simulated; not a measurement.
{"formula": "LuNiSi3", "space_group": "Cmmm", "property": "sound speeds, the Debye temperature, and rough estimates of the thermal conductivity", "method": {"name": "Christoffel's equation for sound, starting from the crystal as relaxed in optB86b-vdW", "program": "VASP 6.6.1", "run_in": "optB86b-vdW", "by_quantity": ["Debye temperature, longitudinal speed of sound, transverse speed of sound: optB86b-vdW, from the elastic constants"], "in_general": "The elastic constants, from strained cells in the ground state's own method, give the speeds and the Debye temperature. Cahill's model gives the conductivity of a glass, and Slack's formula a rough one for the crystal, with no scattering calculated and the anharmonicity guessed from Poisson's ratio. In our test on 51 measured crystals, with r²SCAN's elastic constants, Slack's was typically off by a factor of 2.6, either way. The ground state's own program gives the stresses. Our own scripts fit the elastic constants to them, and apply the published formulas."}, "caution": "Some of these results are doubtful; see the notes after them.", "structure": {"cell": {"a": 3.884, "b": 20.816, "c": 3.883}, "sites": [["Lu", "4i", 0, 0.1693, 0], ["Ni", "4j", 0, 0.3885, 0.5], ["Si", "4i", 0, 0.4435, 0], ["Si", "4j", 0, 0.0566, 0.5], ["Si", "4j", 0, 0.282, 0.5]], "relaxed_in": "optB86b-vdW", "starting_structure": "a calculated one, made by putting other elements into a structure from the Materials Project or the Crystallography Open Database and relaxing it with the learned potential PET-OMat"}, "values": {"longitudinal_sound_speed_of_a_polycrystal_in_km/s": 6.01, "shear_sound_speed_of_a_polycrystal_in_km/s": 3.57, "Debye_mean_of_the_sound_speeds_in_km/s": 3.94, "highest_sound_speed_in_any_direction_in_km/s": 6.75, "lowest_sound_speed_in_any_direction_in_km/s": 3.38, "acoustic_impedance_of_a_polycrystal_in_MRayl": 40.4, "Debye_temperature_from_the_elastic_constants_in_K": 468, "least_lattice_thermal_conductivity_at_300_K_by_Cahill's_model_in_W/(m_K)": 1.01, "lattice_thermal_conductivity_at_300_K_by_Slack's_formula_in_W/(m_K)": null}, "notes_on_the_results": {"notes": ["Sound, from the elastic constants by VASP's optB86b-vdW: in a polycrystal 6.01 km/s lengthwise and 3.57 in shear, from a bulk modulus of 129 GPa, a shear modulus of 85.6 GPa and a density of 6.73 g/cm³. Its acoustic impedance is 40.4 MRayl.", "The three waves' speeds in km/s are 5.99, 3.68 and 3.38 along a; 6.75, 3.68 and 3.39 along b; 5.66, 3.39 and 3.38 along c. Over all directions they range from 3.38 to 6.75.", "Debye temperature: 468 K, from a mean speed of 3.94 km/s, which is over the single crystal's directions and weights the slowest waves most.", "Cahill's model gives 1.01 W/(m K) at 300 K for the conductivity that its lattice would have as a glass, which is roughly the least that it could have.", "In optB86b-vdW it is a metal, whose electrons carry and scatter heat, so Slack's estimate is left out.", "A strain moves atoms by up to 0.07 Å, so a constant may depend on the strain's size."]}, "run_times": {"this_calculation": ["The learned potential PET-OMat, finite-difference Hessian to precondition DFT's relaxation, 7 runs (10 atoms): 11 to 13 s each on 4 vCPUs (AMD EPYC), summing to 82 s.", "VASP, optB86b-vdW relaxation in a fixed cell for the elastic constants, 7 runs (10 atoms, 15×15×15 k-mesh): from 2.2 h (3 steps) to 4.3 h (5 steps) on 16 vCPUs, summing to 22 h.", "VASP, optB86b-vdW single point for the elastic constants (10 atoms, 15×15×15 k-mesh): 2.1 h on 16 vCPUs (AMD EPYC).", "Together these used 383 vCPU-hours."]}}